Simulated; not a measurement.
{"formula": "RbKVCl6", "space_group": "C2", "property": "relaxed structure and formation energy", "method": {"name": "r²SCAN+U+rVV10 (U = 1 eV on V)", "program": "dft", "known_error": "On oxides and halides with a U in our tests, it missed measured formation enthalpies by 0.03 eV per atom and volumes by 2% on average. Its competing phases and elements may have used any of our builds. Put on one zero, their energies agreed within 0.13 meV per atom in nine of ten, but about one magnetic run in fifty ended in another state."}, "notes": ["A learned potential took the relaxation's first steps, and DFT finished it. No distortion of lower symmetry was looked for, except any that an order of spins or orbitals brings, so the crystal may be unstable against one.", "The hull is built from a list of measured and predicted phases of these elements, in the same method. Most of those were relaxed by a learned potential and then loosely by DFT, which in a few left the potential's cell as it was.", "The energies of the metals with a U, and of O₂, F₂ and Cl₂, each have a shift that is fitted to measured formation enthalpies.", "A label such as Cl1 counts that element's sites, in the structure's order.", "The crystal's structure is within 0.1 Å of space group P312.", "The formation energy is relative to bcc Rb, bcc K, V's fitted energy and Cl₂'s fitted energy.", "Our list of phases has no other structure of this formula, so none was compared.", "In our tests on five chlorides and bromides, the gap in r²SCAN with a U was up to 1.5 eV too narrow.", "r²SCAN+U+rVV10 can choose the wrong magnetic order, or give one to a crystal that really has none.", "A U can give moments to a compound with one d electron that really has none, as it does the metal SrVO₃, and VO₂, whose ions really pair.", "With a U, an order of the d orbitals can distort a crystal far more than it really does."], "caution": "Some of these results are doubtful; see the notes after them.", "structure": {"cell": {"a": 7.312, "b": 12.626, "c": 6.155, "beta": 90.04}, "sites": [["Rb", "2a", 0, 0, 0], ["K", "2b", 0, 0.3328, 0.5], ["V", "2b", 0, 0.6662, 0.5], ["Cl", "4c", 0.1268, 0.537, 0.2794], ["Cl", "4c", 0.1297, 0.7941, 0.2799], ["Cl", "4c", 0.2393, 0.1669, 0.2805]], "relaxed_in": "r²SCAN+U+rVV10 (U = 1 eV on V)", "before_relaxation": {"source": "a calculated one from the Alexandria database", "space_group": "P312", "cell": {"a": 7.399, "c": 6.55}, "sites": [["Rb", "1a", 0, 0, 0], ["K", "1d", "1/3", "2/3", 0.5], ["V", "1f", "2/3", "1/3", 0.5], ["Cl", "6l", 0.4098, 0.0773, 0.7075]]}}, "values": {"formation_energy_eV_per_atom": -1.668, "energy_above_hull_meV_per_atom": 104, "band_gap_eV": 1.06, "gap_is_direct": false, "least_direct_gap_eV": 1.12, "density_g_per_cm3": 2.27, "volume_Å3_per_atom": 31.57, "magnetic_order": "ferromagnetic", "kind_of_order_is_decided_in_this_method": false, "net_moment_μB_per_formula_unit": 1.0, "dimensions_of_bonding": 3, "is_polar": false, "nearest_neighbours_Å": {"V–Cl": 2.31, "K–Cl": 3.05, "Rb–Cl": 3.24}, "neighbours": {"Rb": "6 Cl (2 at 3.24 and 4 at 3.26 Å) [RbCl₆ octahedron, angles 74 to 99°]", "K": "6 Cl (2 at 3.05, 2 at 3.06 and 2 at 3.07 Å)", "V": "6 Cl (2 at 2.31, 2 at 2.32 and 2 at 2.34 Å) [VCl₆ octahedron]", "Cl1": "1 V at 2.32 Å, 1 K at 3.06 Å and 1 Rb at 3.26 Å", "Cl2": "1 V at 2.31 Å, 1 K at 3.07 Å and 1 Rb at 3.26 Å", "Cl3": "1 V at 2.34 Å, 1 K at 3.05 Å and 1 Rb at 3.24 Å"}, "lowest_mixture_of_other_formulas": [{"formula": "K2VCl6", "space_group": "I4/mmm", "share_of_atoms": 0.5, "formation_energy_eV_per_atom": -1.753, "structure_is_from": "the Materials Project"}, {"formula": "Rb2VCl6", "space_group": "Fm-3m", "share_of_atoms": 0.5, "formation_energy_eV_per_atom": -1.79, "structure_is_from": "the Materials Project"}], "energy_above_that_mixture_meV_per_atom": 104}, "notes_on_the_results": {"notes": ["The lowest orders that were compared lie within 1 meV per magnetic atom of each other, so in this method the crystal would order only below about 10 K, if at all, unless other pairs of spins couple more strongly.", "The crystal's relaxation began in space group P312 with 9 atoms in the primitive cell, and didn't keep that symmetry.", "The magnetic order is undecided, since the lowest states are too close to rank with confidence.", "The gap depends on the order: in r²SCAN+U+rVV10 and on the same k-points, another state, with opposed spins and no net moment, has a gap that is 0.14 eV wider.", "Occupations of the d shells' natural orbitals, out of 1 for each spin, with U = 1 eV on V: V, majority 0.99, 0.42, 0.39, 0.22, 0.20 and minority 0.34 × 2, 0.16 × 2, 0.11.", "The electrons with a U may settle in several states, and this is the lowest that a search found in this cell. The orbitals with a U have less symmetry than the starting structure, and the atoms were free to follow.", "The band gap is indirect, from the zone-boundary point k = (0, 1, 0) to Γ. Both edges of the gap belong to the majority spin. The least direct gap within one spin lies at the zone-boundary point k = (0, 1, 0). Here k is in the reciprocal axes of the conventional cell."]}, "run_times": {"relaxation_and_ground_state": ["The learned potential PET-OMat, first guess at the structure, which DFT may not use (9 atoms): 7 s on 4 vCPUs (Intel Xeon).", "r²SCAN+U+rVV10 single point (9 atoms, 4×4×4 k-mesh, spin-polarised): 61 s on 4 vCPUs (Intel Xeon).", "r²SCAN+U+rVV10 search for the lowest filling of the orbitals, 3 runs (9 atoms, spin-polarised, light settings): from 14 s (8 k-points) to 5.5 min (12 k-points) on 4 vCPUs (Intel Xeon), summing to 8.1 min.", "r²SCAN+U+rVV10 single point, 14 runs (9 atoms): from 8 s (3×3×3 k-mesh, spin-polarised, light settings) to 65 s (4×4×4 k-mesh, spin-polarised) on 4 vCPUs, summing to 8.1 min.", "r²SCAN+U+rVV10 single point, 5 runs (18 atoms, spin-polarised, light settings): from 10 s (24 k-points) to 13 s (16 k-points) on 16 vCPUs (Intel Xeon), summing to 58 s.", "r²SCAN+U+rVV10 relaxation, 5 runs (spin-polarised): from 5 s (9 atoms, 32 k-points, 2 steps) to 38 s (9 atoms, 4×4×4 k-mesh, 9 steps) on 16 vCPUs, summing to 2.0 min.", "r²SCAN+U+rVV10 single point with band energies, 2 runs (9 atoms, 120 k-points, spin-polarised): 17 s (bands at 10 k-points) and 30 s (bands at 81 k-points) on 16 vCPUs (Intel Xeon).", "Together these used 2.2 vCPU-hours."]}}